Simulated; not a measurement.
{"formula": "Ti3AlC2", "space_group": "P6_3/mmc", "property": "sound speeds, the Debye temperature, and rough estimates of the thermal conductivity", "method": {"name": "Christoffel's equation for sound, starting from the crystal as relaxed in BEEF-vdW", "program": "VASP 6.6.1", "run_in": "BEEF-vdW", "by_quantity": ["Debye temperature, longitudinal speed of sound, transverse speed of sound: BEEF-vdW, from the elastic constants"], "in_general": "The elastic constants, from strained cells in the ground state's own method, give the speeds and the Debye temperature. Cahill's model gives the conductivity of a glass, and Slack's formula a rough one for the crystal, with no scattering calculated and the anharmonicity guessed from Poisson's ratio. In our test on 51 measured crystals, with r²SCAN's elastic constants, Slack's was typically off by a factor of 2.6, either way. The ground state's own program gives the stresses. Our own scripts fit the elastic constants to them, and apply the published formulas."}, "values": {"longitudinal_sound_speed_of_a_polycrystal_in_km/s": 8.84, "shear_sound_speed_of_a_polycrystal_in_km/s": 5.51, "Debye_mean_of_the_sound_speeds_in_km/s": 6.07, "highest_sound_speed_in_any_direction_in_km/s": 9.15, "lowest_sound_speed_in_any_direction_in_km/s": 5.36, "acoustic_impedance_of_a_polycrystal_in_MRayl": 37.4, "Debye_temperature_from_the_elastic_constants_in_K": 774, "least_lattice_thermal_conductivity_at_300_K_by_Cahill's_model_in_W/(m_K)": 1.45, "lattice_thermal_conductivity_at_300_K_by_Slack's_formula_in_W/(m_K)": null}, "structure": {"cell": {"a": 3.077, "c": 18.646}, "sites": [["Ti", "2a", 0, 0, 0], ["Ti", "4f", "1/3", "2/3", 0.1272], ["Al", "2b", 0, 0, 0.25], ["C", "4f", "1/3", "2/3", 0.5694]], "relaxed_in": "BEEF-vdW", "starting_structure": "a calculated one from the Materials Project"}, "notes_on_the_results": {"notes": ["Sound, from the elastic constants by VASP's BEEF-vdW: in a polycrystal 8.84 km/s lengthwise and 5.51 in shear, from a bulk modulus of 159 GPa, a shear modulus of 129 GPa and a density of 4.23 g/cm³. Its acoustic impedance is 37.4 MRayl.", "The three waves' speeds in km/s are 9.15, 5.73 and 5.36 along a; 8.39, 5.36 and 5.36 along c. Over all directions they range from 5.36 to 9.15.", "Debye temperature: 774 K, from a mean speed of 6.07 km/s, which is over the single crystal's directions and weights the slowest waves most.", "Cahill's model gives 1.45 W/(m K) at 300 K for the conductivity that its lattice would have as a glass, which is roughly the least that it could have.", "In BEEF-vdW it is a metal, whose electrons carry and scatter heat, so Slack's estimate is left out."]}, "run_times": {"this_calculation": ["The learned potential PET-OMat, finite-difference Hessian to precondition DFT's relaxation, 4 runs (12 atoms): 5 to 6 s each on 4 vCPUs (AMD EPYC), summing to 21 s.", "VASP, BEEF-vdW relaxation in a fixed cell for the elastic constants, 4 runs (12 atoms, 1,444 k-points): from 10 min (2 steps) to 42 min (3 steps) on 16 vCPUs (AMD EPYC), summing to 1.7 h.", "Together these used 28 vCPU-hours."]}}